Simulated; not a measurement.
{"material": "amorphous SiO₂/largely crystalline HfO₂ with an oxide layer of 75% Ta and 25% Be", "family": "dipole layers between amorphous silica and largely crystalline hafnia", "design": {"dopant": "Ta", "codopant": "Be", "share": 25}, "added_cations_1e14_per_cm2": {"Be": 1.81, "Ta": 5.44}, "method": "Learned potentials made this structure. NEP89 quenched the two films, and PET-MAD relaxed them, and then, with every mass set to 25 u, melted the middle of the stack at 5000 K, held it at 3200 K for 4.5 ps, cooled it to 1400 K in 9 ps and then to 100 K, and relaxed it. r²SCAN at 500 eV (PAW, Γ point, dipole correction) then relaxed it for up to 12 steps, towards 0.12 eV/Å. Atoms tagged 0 stayed where the potentials put them, and those tagged 2 moved as one body. The undoped stacks' and crystalline oxides' values were calculated beforehand in the DFT code, with the same PAW files. A threshold shift is the vacuum step of a blank, which is the same stack with a layer of HfO₂, less this stack's.", "check_against_measurements": "This method missed its check: for six elements, differences between mean shifts were 0.32 V off, where 0.25 was allowed and predicting no change gives 0.44. That supports a large change's direction, and not its size. The other quantities are unchecked. No measured shift was compared for Be.", "limits": "There is no silicon channel, gate metal or fixed charge, and the layer was put at the interface by hand. The potentials have no explicit long-range electrostatics. PET-MAD's energies favour large dipoles more than r²SCAN's do, so it probably exaggerates differences between layers. The slab's free faces can set its gap. The melt's height is fixed by an assumed volume for each oxide, which the added thickness mostly repeats.", "note": "This is one small glass. Its step scatters from glass to glass by 0.6 to 1.2 V, depending on the layer, so only the mean of many is a prediction. A state's shares are as the DFT code divides it among the atoms, and another division would give other shares.", "zero_of_the_shifts": "The blank only adds HfO₂ to HfO₂, which should shift nothing, yet its vacuum step lies 0.26 ± 0.05 V from that of the stack with no layer, for an unknown cause. So the zero of these shifts is unsure by about that much, and those from the blank were mostly more negative than the measured ones. This layer's mean shift is negative from the blank and positive from the stack with no layer, so the calculation doesn't show which way it moves a threshold.", "threshold_shift_of_all_cells_V": {"mean": -0.051, "standard_error": 0.069, "cells": 128, "mean_from_the_stack_with_no_layer": 0.214}, "r2SCAN": {"vacuum_step_hafnia_less_silica_eV": -1.524, "slab_gap_eV": 3.797, "highest_filled_state_shares": {"Si": 0.0, "O": 0.95, "Hf": 0.05, "Ta": 0.0, "Be": 0.0}, "lowest_empty_state_shares": {"Si": 0.0, "O": 0.36, "Hf": 0.05, "Ta": 0.59, "Be": 0.0}, "threshold_shift_V": 0.257, "largest_force_left_eV_per_angstrom": 0.09, "dopants": {"Be": {"effective_coordination_number": 2.24, "oxygen_bond_angstrom": 1.507, "share_of_its_oxygens_on_Si": 1.0, "share_of_its_oxygens_on_Hf": 0.0}, "Ta": {"effective_coordination_number": 4.67, "oxygen_bond_angstrom": 1.918, "share_of_its_oxygens_on_Si": 0.27, "share_of_its_oxygens_on_Hf": 0.41}}, "Si_O_Si_bridges": 42, "oxygens_on_one_Si": 12, "O_O_bonds": 0}, "structure_from_the_learned_potentials": {"cell_angstrom": [10.5, 10.5, 29.0], "elements": "Si O Si O O O O O O Si O O Si O O O Si O O O Si O O O Si O O O O O Si O Si Si Si Si Si Si O O O O O Si Si O O O Si O O Si O Si Si O O Si O Si O O O O Si O O O O O Si O O O O Hf O O O O Hf O O Hf O Hf Hf O O O O O Hf O Hf O Hf O Hf Hf Hf O Hf O Hf O Hf O Hf O O Hf O O Hf O Hf O O O O O O Hf Hf Hf Hf O O O O Hf O O O O O O O O O Hf O O Ta O Ta O O O O O O O Ta Be O Ta Ta O O O Be O O O Ta O O", "tags": "1101011001111011100000001111101011110001110010010010100110011011100100011222211212221212111121121112121222112221121122111211122112222222111122121111111111111111111111111", "positions_angstrom": [[8.418, 5.499, 11.372], [5.45, 8.775, 18.895], [9.562, 9.841, 6.4], [5.572, 3.392, 18.451], [8.583, 8.67, 5.792], [9.79, 4.752, 10.885], [5.292, 6.799, 14.503], [3.155, 3.699, 7.955], [9.185, 4.072, 5.695], [3.228, 5.122, 11.361], [2.87, 8.972, 12.571], [1.677, 8.533, 9.708], [7.992, 7.806, 9.505], [2.905, 9.26, 7.688], [3.153, 6.498, 12.281], [6.065, 3.122, 10.031], [3.034, 9.338, 9.337], [1.441, 1.63, 7.391], [7.373, 2.01, 5.875], [2.531, 6.176, 7.405], [7.741, 3.559, 6.326], [5.068, 5.57, 7.685], [2.299, 7.861, 5.464], [6.284, 1.317, 8.146], [2.718, 0.037, 12.05], [1.092, 2.984, 9.633], [9.589, 8.03, 9.536], [1.807, 4.39, 11.605], [6.03, 2.303, 12.576], [8.574, 0.166, 7.417], [5.674, 8.86, 10.976], [7.752, 3.458, 7.982], [5.81, 5.921, 15.727], [7.18, 2.378, 9.09], [5.985, 3.575, 11.576], [5.379, 0.869, 12.92], [7.122, 0.737, 6.89], [2.515, 6.272, 5.787], [0.587, 4.054, 7.41], [4.107, 5.457, 18.247], [7.272, 4.496, 11.938], [3.409, 5.547, 9.814], [2.121, 0.061, 5.487], [1.067, 1.28, 5.822], [1.966, 7.63, 12.598], [4.037, 5.784, 5.31], [10.129, 0.573, 5.487], [4.508, 8.789, 9.789], [3.575, 5.255, 8.239], [0.416, 9.106, 6.912], [4.564, 4.351, 11.843], [7.108, 8.424, 6.491], [0.57, 7.853, 11.761], [5.492, 5.781, 6.124], [1.964, 9.177, 6.362], [7.172, 8.879, 10.37], [5.534, 7.61, 11.936], [1.657, 3.068, 8.127], [7.347, 8.009, 8.05], [0.486, 3.657, 10.979], [7.791, 6.309, 10.123], [6.373, 9.893, 6.331], [7.275, 5.203, 15.451], [10.355, 2.379, 11.791], [0.223, 8.798, 10.399], [0.985, 2.749, 5.113], [1.237, 5.369, 5.239], [8.372, 1.788, 9.979], [6.233, 7.219, 5.858], [6.572, 4.59, 5.798], [0.334, 4.105, 5.81], [10.064, 9.029, 14.023], [1.32, 7.033, 13.971], [2.244, 8.142, 22.067], [0.481, 3.209, 23.882], [3.993, 7.028, 22.354], [5.738, 5.622, 21.868], [0.551, 1.582, 20.21], [4.016, 0.947, 20.071], [7.497, 0.402, 23.819], [5.835, 0.063, 19.735], [3.989, 3.213, 23.88], [0.487, 0.4, 23.825], [3.986, 1.778, 22.355], [9.897, 5.338, 14.946], [0.493, 7.026, 22.36], [9.155, 5.555, 19.799], [7.485, 3.211, 23.878], [7.614, 4.242, 19.637], [7.331, 2.568, 16.304], [0.365, 9.496, 19.987], [2.185, 3.699, 18.06], [9.235, 4.361, 23.455], [9.272, 1.528, 18.299], [5.444, 5.054, 19.815], [2.231, 0.365, 21.87], [9.224, 0.112, 19.722], [9.157, 7.677, 15.759], [7.5, 2.657, 18.391], [2.235, 4.36, 23.455], [2.162, 0.135, 19.851], [5.737, 2.893, 22.06], [0.547, 8.009, 18.594], [3.985, 5.652, 23.821], [0.483, 1.775, 22.353], [3.999, 8.461, 23.882], [7.473, 8.046, 18.262], [0.515, 6.761, 20.259], [5.738, 4.362, 23.449], [7.492, 8.461, 23.88], [5.743, 8.145, 22.058], [3.942, 7.621, 18.152], [0.343, 4.281, 19.757], [9.236, 5.621, 21.874], [2.343, 5.295, 19.671], [9.382, 3.863, 17.426], [9.246, 9.614, 23.451], [9.246, 8.143, 22.067], [2.0, 6.681, 18.111], [6.308, 0.92, 17.924], [7.623, 9.433, 19.815], [0.498, 8.458, 23.887], [9.264, 6.843, 18.303], [4.036, 3.545, 17.215], [0.452, 2.758, 18.511], [7.488, 1.777, 22.349], [5.746, 9.61, 23.45], [7.381, 6.758, 20.082], [2.623, 8.926, 19.055], [5.74, 0.368, 21.868], [7.484, 5.654, 23.827], [7.493, 7.028, 22.354], [3.989, 0.402, 23.823], [2.234, 2.889, 22.07], [9.241, 0.368, 21.864], [2.229, 5.617, 21.872], [0.925, 0.572, 15.283], [3.864, 4.119, 20.415], [4.002, 6.784, 20.189], [9.376, 2.721, 14.443], [0.487, 5.65, 23.832], [2.244, 9.611, 23.455], [7.436, 1.491, 20.182], [9.235, 2.896, 22.062], [2.495, 0.187, 16.451], [6.916, 9.277, 16.62], [9.909, 7.055, 14.063], [5.903, 0.495, 14.43], [8.798, 6.484, 12.639], [2.901, 0.126, 10.416], [8.691, 0.426, 15.608], [3.646, 1.667, 16.345], [5.983, 6.802, 17.147], [3.646, 9.259, 16.638], [0.501, 1.839, 13.722], [9.584, 1.173, 10.665], [1.312, 0.496, 12.619], [6.872, 0.511, 16.054], [8.72, 4.004, 15.634], [9.268, 9.298, 17.895], [4.782, 4.654, 15.832], [1.711, 3.006, 14.066], [4.9, 7.008, 13.099], [5.689, 10.261, 11.807], [1.039, 9.074, 16.772], [1.701, 0.963, 18.018], [9.895, 9.464, 15.867], [3.764, 0.952, 12.894], [10.231, 10.294, 10.616]]}, "structure_after_r2SCAN": {"cell_angstrom": [10.5, 10.5, 29.0], "elements": "Si O Si O O O O O O Si O O Si O O O Si O O O Si O O O Si O O O O O Si O Si Si Si Si Si Si O O O O O Si Si O O O Si O O Si O Si Si O O Si O Si O O O O Si O O O O O Si O O O O Hf O O O O Hf O O Hf O Hf Hf O O O O O Hf O Hf O Hf O Hf Hf Hf O Hf O Hf O Hf O Hf O O Hf O O Hf O Hf O O O O O O Hf Hf Hf Hf O O O O Hf O O O O O O O O O Hf O O Ta O Ta O O O O O O O Ta Be O Ta Ta O O O Be O O O Ta O O", "tags": "1101011001111011100000001111101011110001110010010010100110011011100100011222211212221212111121121112121222112221121122111211122112222222111122121111111111111111111111111", "positions_angstrom": [[8.312, 5.437, 11.26], [4.772, 8.678, 18.675], [9.562, 9.841, 6.4], [4.861, 3.29, 18.194], [8.583, 8.67, 5.792], [9.705, 4.725, 10.784], [4.845, 6.809, 14.441], [3.155, 3.699, 7.955], [9.185, 4.072, 5.695], [3.137, 5.141, 11.348], [2.716, 9.004, 12.6], [1.59, 8.401, 9.623], [7.902, 7.732, 9.51], [2.905, 9.26, 7.688], [3.024, 6.526, 12.271], [5.994, 3.143, 9.984], [2.933, 9.26, 9.321], [1.441, 1.63, 7.391], [7.373, 2.01, 5.875], [2.531, 6.176, 7.405], [7.741, 3.559, 6.326], [5.068, 5.57, 7.685], [2.299, 7.861, 5.464], [6.284, 1.317, 8.146], [2.48, 0.041, 11.981], [1.093, 2.977, 9.628], [9.5, 7.904, 9.565], [1.712, 4.409, 11.608], [5.895, 2.29, 12.511], [8.574, 0.166, 7.417], [5.572, 8.824, 10.956], [7.752, 3.458, 7.982], [5.312, 5.819, 15.586], [7.134, 2.394, 9.075], [5.888, 3.577, 11.534], [5.124, 0.896, 12.743], [7.122, 0.737, 6.89], [2.515, 6.272, 5.787], [0.587, 4.054, 7.41], [3.408, 5.379, 17.987], [7.214, 4.433, 11.911], [3.35, 5.561, 9.807], [2.121, 0.061, 5.487], [1.067, 1.28, 5.822], [1.824, 7.646, 12.631], [4.037, 5.784, 5.31], [10.129, 0.573, 5.487], [4.407, 8.737, 9.779], [3.575, 5.255, 8.239], [0.416, 9.106, 6.912], [4.486, 4.386, 11.82], [7.108, 8.424, 6.491], [0.49, 7.849, 11.725], [5.492, 5.781, 6.124], [1.964, 9.177, 6.362], [7.091, 8.79, 10.401], [5.407, 7.613, 11.95], [1.657, 3.068, 8.127], [7.347, 8.009, 8.05], [0.42, 3.66, 10.928], [7.639, 6.204, 10.012], [6.373, 9.893, 6.331], [6.781, 5.115, 15.292], [10.258, 2.376, 11.7], [0.153, 8.726, 10.327], [0.985, 2.749, 5.113], [1.237, 5.369, 5.239], [8.302, 1.771, 9.965], [6.233, 7.219, 5.858], [6.572, 4.59, 5.798], [0.334, 4.105, 5.81], [9.642, 8.942, 13.85], [1.123, 7.044, 13.976], [1.524, 8.013, 21.851], [-0.239, 3.079, 23.666], [3.272, 6.899, 22.137], [5.018, 5.493, 21.652], [-0.163, 1.462, 20.006], [3.319, 0.835, 19.868], [6.777, 0.272, 23.602], [5.141, -0.038, 19.522], [3.268, 3.083, 23.664], [-0.233, 0.27, 23.608], [3.266, 1.648, 22.139], [9.474, 5.21, 14.736], [-0.228, 6.896, 22.144], [8.468, 5.442, 19.587], [6.764, 3.082, 23.662], [6.923, 4.153, 19.371], [6.819, 2.455, 16.096], [-0.32, 9.386, 19.796], [1.508, 3.628, 17.833], [8.515, 4.232, 23.239], [8.587, 1.466, 18.102], [4.743, 4.966, 19.572], [1.511, 0.236, 21.654], [8.547, 0.022, 19.506], [8.815, 7.534, 15.597], [6.791, 2.556, 18.174], [1.514, 4.231, 23.239], [1.462, 0.028, 19.654], [5.016, 2.764, 21.844], [-0.158, 7.909, 18.401], [3.265, 5.523, 23.605], [-0.238, 1.646, 22.137], [3.279, 8.331, 23.666], [6.803, 7.947, 18.096], [-0.196, 6.645, 20.041], [5.018, 4.233, 23.233], [6.772, 8.332, 23.664], [5.023, 8.016, 21.842], [3.248, 7.538, 17.93], [-0.339, 4.163, 19.575], [8.516, 5.492, 21.658], [1.644, 5.191, 19.433], [8.851, 3.821, 17.202], [8.526, 9.484, 23.235], [8.526, 8.014, 21.85], [1.301, 6.599, 17.896], [5.664, 0.8, 17.702], [6.938, 9.349, 19.62], [-0.223, 8.329, 23.671], [8.564, 6.75, 18.107], [3.357, 3.506, 16.939], [-0.201, 2.666, 18.309], [6.768, 1.648, 22.133], [5.025, 9.481, 23.234], [6.704, 6.648, 19.907], [1.964, 8.838, 18.854], [5.02, 0.239, 21.652], [6.764, 5.524, 23.611], [6.772, 6.899, 22.138], [3.269, 0.272, 23.607], [1.514, 2.76, 21.854], [8.521, 0.239, 21.647], [1.509, 5.488, 21.656], [0.393, 0.489, 15.156], [3.167, 4.024, 20.162], [3.3, 6.668, 19.963], [8.978, 2.605, 14.285], [-0.234, 5.521, 23.616], [1.524, 9.482, 23.239], [6.72, 1.396, 19.966], [8.515, 2.766, 21.845], [1.915, 0.073, 16.332], [6.372, 9.141, 16.402], [9.688, 6.97, 13.951], [5.402, 0.417, 14.271], [8.666, 6.501, 12.445], [2.682, 0.042, 10.354], [8.146, 0.325, 15.362], [3.057, 1.549, 16.207], [5.442, 6.617, 17.051], [3.041, 9.103, 16.418], [0.169, 1.828, 13.639], [9.526, 1.116, 10.555], [1.093, 0.457, 12.626], [6.347, 0.401, 15.879], [8.232, 3.916, 15.426], [8.637, 9.217, 17.704], [4.264, 4.567, 15.603], [1.332, 2.989, 14.156], [4.596, 7.025, 13.008], [5.536, 10.279, 11.681], [0.445, 9.027, 16.651], [1.064, 0.902, 17.849], [9.346, 9.384, 15.676], [3.534, 1.094, 12.606], [10.191, 10.245, 10.475]]}, "run_times": ["melt and quench of 2 cells with the learned potential PET-MAD, 64 runs (169 atoms): 2,091 to 5,476 s each on 4 vCPUs (AMD EPYC, Intel Xeon).", "r²SCAN relaxation, 128 runs (169 atoms): 141 to 1,250 s each on 16 vCPUs (AMD EPYC, Intel Xeon).", "HSE06 single point, 4 runs (169 atoms): 439 to 1,078 s each on 16 vCPUs (AMD EPYC, Intel Xeon)."]}